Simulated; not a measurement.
{"fragment": "CO2", "formula": "CO2", "face": "Ni₂Al₃(10-11)", "about": "Part of a network of reactions for the thermal atomic layer deposition of Ni2Al3 on itself. The slab was cut from the crystal at rev-vdW-DF2's lattice (a = 4.023, c = 4.895 Å), and is 8.5 Å thick, with its lowest 56% of atoms held and Al outermost. In rev-vdW-DF2 it had the lowest surface energy of 27 endings of 9 low-index faces that aren't polar, each in its smallest cell, at chemical potentials midway between those of the film's equilibria with its two neighbouring solids. In rev-vdW-DF2's tests of this slab with Cl, CO and an adatom, a finer k-mesh than the energies' moved an energy of adsorption by up to 0.01 eV (0.9%), a wider cell (where the site was the same) by 0.01 eV (0.9%), and more held layers by 0.04 eV (2.9%), where the percentages are of those energies' mean size.", "method": "Plane-wave PAW DFT. rev-vdW-DF2 made the structures and vibrations, from starts that learned potentials proposed, and r²SCAN+rVV10, optB88-vdW and RPBE are single points on those structures. optB88-vdW is close kin to rev-vdW-DF2, so their agreement shows little, and RPBE has no dispersion, so it binds large fragments too weakly. A star marks what is adsorbed. Each fragment is alone in its cell on a clean face, where a film that grows is crowded and rough. Energies are electronic, with no zero-point energy unless they say so. The slab is Al60Ni30, with its lowest 50 atoms held, in a cell of 1.21 nm² by 22.5 Å, with a dipole correction. Its k-mesh is 2×2 shifted for structures and 3×3 for energies, which are extrapolated from a Gaussian smearing of 0.2 eV. Each energy had a search for lower electronic states. rev-vdW-DF2's also tested for a magnet, and the other methods have spin only where it found one. Free molecules and solids were relaxed in rev-vdW-DF2 too, in cells and meshes of their own, and each method has one cutoff for them and the slab. Atoms count as bonded within 1.22 times the sum of their covalent radii plus 0.1 Å, and hollows of different stacking aren't told apart. Wavenumbers are with the slab held still, so by the reduced mass the stretch of a bond to one of its atoms is too low, by up to about half where that atom is much the lighter.", "search": "The learned potential PET-MAD relaxed 112 starts, which were made by docking it at random sites. It then tried 64 changes to the lowest. Another learned potential relaxed 144 more starts. DFT relaxed 5 of the proposed structures.", "known_errors": ["Against 9 binding energies of H, O and small molecules on Ru, Rh and Ir, derived from measurements, the mean absolute error was 0.33 eV (29% of the mean size) in rev-vdW-DF2, 0.49 (43%) in r²SCAN+rVV10, 0.33 (29%) in optB88-vdW and 0.29 (25%) in RPBE. In rev-vdW-DF2, all of them were too strong. RPBE's error is mostly that of NH₃ and two alkanes, which it binds too weakly or not at all. In rev-vdW-DF2, 7 differences between them of over 0.2 eV (0.61 on average) were 25% off, and 100% had the right sign. So rev-vdW-DF2 missed our pass mark (0.2 eV and 25%, with differences under 50% off and 85% right in sign). Trends between faces are barely tested. No measured case had a halogen, a precursor or a large ligand, or was on Mo or a compound.", "A random 75 early fragments were searched again, about three times as hard and from another seed. In rev-vdW-DF2 that found a state over 0.1 eV lower (3% of a mean formation energy) in 6 of them, by at most 0.8 eV. The larger ones among them had had about 50 to 65 starts on PET-MAD, where later ones have 112."], "first_starts_that_became_something_else_on_PET-MAD": {"CO* + O*": 17}, "adsorption_energy_eV": {"reaction": "CO2(g) → CO2*", "rev-vdW-DF2": -1.88, "r²SCAN+rVV10": -2.06, "optB88-vdW": -2.0, "RPBE": -1.2, "range": "0.86 eV, 48% of their mean size (0.18 eV without RPBE)", "signs": "agree"}, "formation_energy_eV": {"reaction": "2 H2O(g) + CH4(g) → CO2* + 4 H2(g)", "rev-vdW-DF2": 0.1, "r²SCAN+rVV10": 0.27, "optB88-vdW": -0.12, "RPBE": 0.82, "range": "0.94 eV, 287% of their mean size (0.39 eV without RPBE)", "signs": "differ"}, "desorption": {"about": "Whole, by detailed balance with an ideal gas, assuming that every collision sticks with no barrier, on 15 sites a nm². It may react sooner. The adsorbate's atoms vibrate harmonically on a rigid slab, with imaginary modes and those under 50 cm⁻¹ raised to that, which understates the entropy of what is loosely bound.", "°C": [200, 300, 400], "rev-vdW-DF2_zero_point_change_on_adsorbing_eV": 0.0, "free_energy_of_adsorption_at_10_Pa_eV": {"rev-vdW-DF2": [-0.68, -0.43, -0.18], "r²SCAN+rVV10": [-0.86, -0.6, -0.35], "optB88-vdW": [-0.79, -0.54, -0.29], "RPBE": [0.0, 0.26, 0.51]}, "log10_rate_constant_per_s": {"rev-vdW-DF2": [-3.2, 0.3, 2.7], "r²SCAN+rVV10": [-5.0, -1.3, 1.4], "optB88-vdW": [-4.4, -0.7, 1.8], "RPBE": [4.1, 6.3, 7.8], "range": [9.1, 7.6, 6.4], "range_without_RPBE": [1.8, 1.6, 1.3]}}, "in_rev-vdW-DF2": {"bonded": "O to 1 Al (×2); C to 3 Al", "bonds_to_the_slab_Å": {"O1–Al(s)": [1.9], "C2–Al(s)": [2.03, 2.52, 2.52], "O3–Al(s)": [1.9]}, "own_bonds_Å": {"O1–C2": 1.31, "C2–O3": 1.31}, "bader_charge_e": -1.82, "bader_charges_e": {"O1": -1.32, "C2": 0.81, "O3": -1.32}, "work_function_eV": {"clean": 3.87, "with_it": 4.31}, "largest_move_of_a_slab_atom_Å": 0.38, "wavenumbers_cm-1": "158 206 263 347 364 497 724 1163 1254", "poses_and_their_eV_above_it_on_the_structures_mesh": [["O to 1 Al (×2); C to 3 Al", 0.0], ["O to 1 Al (×2); C to 2 Al", 0.2], ["O to 1 Al; C to 2 Al; O to 2 Al", 0.22], ["O to 1 Al (×2); C to 3 Al", 0.23]], "structure_Å": "O1 0.00 0.00 1.91; C2 -0.67 1.07 1.57; O3 -1.93 1.16 1.91; Al(s) 0.50 -0.71 0.23; Al(s) -2.79 1.26 0.23; Al(s) 0.03 2.24 0.06"}, "run_times": ["a search for a fragment's poses with the learned potential PET-MAD (93 atoms): 644 s on 16 vCPUs (AMD EPYC).", "relaxations with a learned potential, and not DFT (93 atoms): 16 s on one shared H100.", "rev-vdW-DF2 relaxation of a slab, 6 runs (90 to 93 atoms): 31 to 187 s each on 16 vCPUs (AMD EPYC, Intel Xeon).", "rev-vdW-DF2 single point on a slab, with a search for lower electronic states, 3 runs (90 to 93 atoms): 27 to 611 s each on 16 vCPUs (AMD EPYC, Intel Xeon).", "r²SCAN+rVV10 single point on a slab, with a search for lower electronic states, 2 runs (90 to 93 atoms): 115 to 128 s each on 16 vCPUs (AMD EPYC).", "optB88-vdW single point on a slab, with a search for lower electronic states, 2 runs (90 to 93 atoms): 38 s each on 16 vCPUs (AMD EPYC).", "RPBE single point on a slab, with a search for lower electronic states, 2 runs (90 to 93 atoms): 39 to 87 s each on 16 vCPUs (AMD EPYC, Intel Xeon).", "rev-vdW-DF2 force constants of an adsorbate by finite differences in the DFT code (93 atoms): 288 s on 16 vCPUs (AMD EPYC)."]}